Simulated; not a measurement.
{"formula": "TbAgSn", "space_group": "P6_3mc", "property": "Mössbauer parameters", "of": {"nucleus": "119Sn"}, "method": {"name": "r²SCAN", "program": "our DFT code", "known_error": "In our tests its isomer shifts missed 27 measured ones by 0.12 mm/s on average, and its splittings were typically a quarter off, and too large for tin(II)."}, "notes": ["The parameters are for atoms at rest. Velocities are for the γ ray of 23.87 keV. The splitting has the sign of eQVzz, for the excited level's tabulated quadrupole moment Q of −132 mb (Stone, IAEA, INDC(NDS)-0833, 2021).", "The isomer shift is against CaSnO₃ or SnO₂, from the density at the nucleus by a straight line that is fitted to the measured shifts of 27 sites. How well it ranks similar crystals hasn't been tested. Any hyperfine field from the 4f moments of Tb is left out.", "Spin–orbit coupling is left out, which can move the gradients at and beside Sn. In our tests it moved some heavy elements' by next to nothing, and Bi's in Bi₂Se₃ by over half.", "The remaining notes are on the crystal's structure and ground state.", "Tb is calculated as trivalent, with its 4f electrons held in the core, so their moment and levels are left out. Its PAW file is pslibrary's, regenerated with an added f projector that was set by agreement with VASP.", "The ground state's values with spin–orbit coupling are our DFT code's without it, plus the changes that VASP finds in r²SCAN, since our DFT code can't add it with our PAW files that hold 4f electrons in the core."], "structure": {"cell": {"a": 4.707, "c": 7.444}, "sites": [["Tb", "2a", 0, 0, 0], ["Ag", "2b", "1/3", "2/3", 0.1846], ["Sn", "2b", "1/3", "2/3", 0.78]], "relaxed_in": "r²SCAN", "starting_structure": "a calculated one from the Materials Project"}, "values": {"sites": {"Sn": {"isomer_shift_mm_per_s": 1.7, "quadrupole_splitting_mm_per_s": -0.5, "Vzz_1e21_V_per_m2": 6.08, "asymmetry": 0, "Vzz_axis": "along c (towards a neighbouring Ag)"}}}, "ground_state": {"method": "r²SCAN", "program": "our DFT code", "energy_above_hull_meV_per_atom": 0, "magnetic_order_without_4f_moments": "none"}, "notes_on_the_results": {"notes": ["By Löwdin's projections, Sn's valence shell holds 1.41 s and 3.39 p electrons, of which the p orbital along the axis of Vzz holds 1.09 electrons, and the two across it 1.15 each on average. These counts move charge from anions to cations, so they compare only between sites with like neighbours, and to about 0.03 electron. In our tests an imbalance of under 0.2 electron followed the gradient poorly. In a few test crystals an s electron was worth about +3.6 mm/s of shift, and a p electron −0.4."]}, "run_times": {"this_property": ["Our DFT code, r²SCAN single point with electric field gradients, 2 runs (6 atoms): 17 s (1,764 k-points) and 29 s (3,179 k-points) on 4 vCPUs (AMD EPYC).", "Our DFT code, r²SCAN single point (6 atoms, 847 k-points): 20 s on 4 vCPUs (AMD EPYC).", "Together these used 4.4 vCPU-minutes."]}}